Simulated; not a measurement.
{"formula": "Sr2AuNpS5", "space_group": "Cmc2_1", "property": "magnetic ground state among collinear orders", "method": {"name": "r²SCAN", "program": "dft", "known_error": "On compounds of Ce, Yb and the actinides in our tests, it told rightly whether a magnet has a net moment or is an antiferromagnet in 29 of 41, and gave moments to 30 of 43 that have no magnetic order."}, "notes": ["The moments are spins alone, and a site's is that within a sphere whose radius is about 0.4 of its atom's shortest bond.", "A label such as S1 counts that element's sites, in the structure's order.", "The values with spin–orbit coupling rest on a further run, with no atom moved and the spins started along c. All the others leave it out. A small change in an actinide's spin doesn't show that the coupling matters little.", "A partly filled 5f shell has several states in r²SCAN, and a calculation can end in one that is up to 0.1 eV per atom above the lowest, with another gap and another ranking of the magnetic orders.", "The moments on neptunium are the spins alone, without the orbital moment, which opposes the spin and is usually as large or larger. The real moments on neptunium, and their order, may be quite different, or they may vanish.", "r²SCAN puts the filled 5f levels of neptunium too high and the empty ones too low, which can close a gap.", "r²SCAN can give a metal moments that are too large, or that the real one lacks, and can choose the wrong order."], "caution": "Some of these results are doubtful; see the notes after them.", "values": {"magnetic_order": "antiferromagnetic", "kind_of_order_is_decided_in_this_method": false, "net_moment_μB_per_formula_unit": 0.0, "site_moments_μB": {"Np": [2.92, -2.92], "S1": [0.05, -0.05], "S2": [0.05, -0.05], "S3": [0.05, -0.05], "S4": [0.05, -0.05]}, "with_spin_orbit": {"sizes_of_spin_moments_μB": {"Np": 2.64}}, "without_it_on_the_same_k_points": {"sizes_of_spin_moments_μB": {"Np": 2.92}}, "list_of_orders": [{"order": "the ground state's order (spins opposed in none of the Np–Np pairs at 3.96 Å, all at 6.78 Å and none at 9.03 Å)", "energy_meV_per_magnetic_atom": -311}, {"order": "spins opposed in none of the Np–Np pairs at 3.96 Å, half at 6.78 Å and none at 9.03 Å", "energy_meV_per_magnetic_atom": -311}, {"order": "spins opposed in none of the Np–Np pairs at 3.96 Å, none at 6.78 Å and all at 9.03 Å", "energy_meV_per_magnetic_atom": -311}, {"order": "spins opposed in none of the Np–Np pairs at 3.96 Å, half at 6.78 Å and all at 9.03 Å", "energy_meV_per_magnetic_atom": -311}, {"order": "spins opposed in all of the Np–Np pairs at 3.96 Å, half at 6.78 Å and half at 9.03 Å", "energy_meV_per_magnetic_atom": -298}, {"order": "parallel spins", "energy_meV_per_magnetic_atom": 0}]}, "structure": {"cell": {"a": 3.962, "b": 17.618, "c": 12.456}, "sites": [["Sr", "4a", 0, 0.1175, 0], ["Sr", "4a", 0, 0.1255, 0.3643], ["Au", "4a", 0, 0.4635, 0.239], ["Np", "4a", 0, 0.1991, 0.6753], ["S", "4a", 0, 0.0461, 0.6325], ["S", "4a", 0, 0.2951, 0.0272], ["S", "4a", 0, 0.3016, 0.3255], ["S", "4a", 0, 0.3493, 0.6795], ["S", "4a", 0, 0.498, 0.9199]], "relaxed_in": "r²SCAN", "starting_structure": "a calculated one from the Alexandria database"}, "ground_state": {"method": "r²SCAN", "program": "dft", "energy_above_hull_meV_per_atom": 77}, "notes_on_the_results": {"notes": ["By their coarse meshes of k-points, the list's energies can be several meV off.", "The magnetic order is undecided, since the states that were compared may fill their orbitals differently. The values are for the one that ends lowest. Spins are parallel out to 3.96 Å, and opposed in all of the Np–Np pairs at 6.78 Å and in none at 7.92 Å. The spins form alternating (001) layers, 6.2 Å apart.", "This is the lowest state found from eight collinear starts. The list's distances and energies, per Np, are from rougher runs with fewer k-points, on the structure to which parallel spins first relaxed. With the full k-points, and relaxed only where that promised a gain, this state lies 186 meV per Np below parallel spins. Relaxing this order promised next to no gain, so its structure is the one to which the parallel start relaxed. The list leaves out further states, from −311 up.", "Started afresh as the opposed orders were, parallel spins lie at −311 meV per Np too, with another filling of the orbitals. So the differences from parallel spins in the list aren't couplings of the spins, and the order is in doubt.", "Spin–orbit coupling takes the ground state's density of states at the Fermi level from 0.23 to 0.34 per eV per atom."]}}